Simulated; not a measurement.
{"property": "capture of carriers at a defect's level", "host": "β-Si₃N₄", "formula": "Si3N4", "space_group": "P6_3/m", "defect": "an interstitial Si", "symbol": "Si_i", "level": "(+3/+2)", "method": "Every value is calculated by DFT, and not measured, in our plane-wave PAW DFT code. Each is under its method's name: the screened hybrid HSE06; DD-r²SCAN, which is r²SCAN with a share of 1/ε∞ = 0.248 of unscreened exact exchange; the middle-range hybrid HISS; or plain r²SCAN, whose gap is too narrow. The cell has 168 sites, on r²SCAN's lattice, with one mean-value k-point and smooth cutoffs centred on 480 eV (HSE06 and HISS) and 510 eV (DD-r²SCAN and r²SCAN). Each charge's start came from a search of many sites, shapes and spins in r²SCAN and HSE06. HSE06 relaxed those starts. To find two states that a downhill path joins, one charge's structure is then given the other charge and relaxed. Each method relaxed both states at those spins, and followed each along the line through the minima, with closed shells kept unpolarised. Lower electronic states were searched for at both minima's structures, and not at the other points. The points take a looser SCF tolerance than the default, which moved a test's energy by under 0.2 meV. Where the carrier leaves its orbital on the defect, the difference of the two curves is extended as a straight line. Levels have Kumagai and Oba's correction (Phys. Rev. B 89, 195205), and count from that method's own band edges. The ions beyond the cell are added, as a second vibration that a point charge displaces, to the relaxation energies, Huang–Rhys factors, light, barriers and cross-sections. Cross-sections follow Alkauskas, Yan and Van de Walle (Phys. Rev. B 90, 075202), on each method's anharmonic curves. All take HSE06's electron–phonon coupling with the bands within 26 meV of the edge, uncorrected for the cell's charge, and a point charge's Sommerfeld factor at HSE06's harmonic mean mass. That analysis is by our own code. There is no spin–orbit coupling, dispersion term, vibrational entropy or narrowing of the gap by vibrations.", "lab_check": {"result": "This kind missed most of the marks that were set before it was compared with measurements. Only its levels passed. The figures are HSE06's, mostly for Si, Ge and GaN, and no gate oxide or silicon nitride was checked.", "levels": "Passed in HSE06 and DD-r²SCAN, and missed in the other two. 55 of 57 were found, and missed by 0.13 eV on average (10% of the gap), and by up to 0.67. DD-r²SCAN's missed by 0.13, HISS's by 0.18 and r²SCAN's by 0.28. Differences within a host missed by 0.14 eV, which is 90% of their mean size, though those over 0.2 eV had the right sign in 93% of pairs. The only three in oxides (Ga₂O₃ and ZnO) were all about 0.4 eV too shallow (34 to 71% of their depth). HSE06's gaps of GaN and AlN are 8% too narrow, and the other hybrids' 5 to 16% too wide. Oxides' gaps may be further off.", "relaxation_energies": "Missed. 20 were too large by 0.17 eV on average (53% of the measured mean), as an offset and not a factor, and the other hybrids' were larger still. In GaN about 0.07 eV of that comes from how the measured ones are defined. Changes within a host were good to 28%, and those over 0.1 eV had the right sign in 96% of pairs. Ten phonon energies were 37% too low, largely as they leave out the ions beyond the cell.", "light": "Missed. All 16 energies were too low, by 0.45 eV on average (17%; DD-r²SCAN's missed by 12% and HISS's by 11%) and by up to 1.3 in ZnO, though changes over 0.2 eV within a host all had the right sign. Ten widths in GaN were within 11% on average, but their order was unreliable.", "cross_sections": "Missed badly. 30 of 44 got a value. The 16 that release under three times their relaxation energy were off by a median factor of 10, and by up to 10⁵. The other 14 were off by a median factor of about 6,000, and by up to 10¹⁰ or more, nearly all too low, as were all 7 at attractive centres.", "barriers": "Missed. The cross-sections' own had a value for only 11, which missed by 0.02 eV on average, or as much as their size. Of the 16 classical barriers on the curves, 8 were under 0.1 eV, and the rest were 0.12 to 2.3 eV. So a high barrier or a small cross-section here doesn't show that the real capture is slow."}, "known_error": "A random sample, of 69 levels of 25 defects, was repeated in HSE06 in a cell about twice as large, at one k-point. In gaps over 2 eV the levels moved by 0.3% of the gap on average, the relaxation energies by 1.5% of their mean and the barriers by 5% of theirs. In narrower gaps those were 1.3%, 7% and 27%, the last mostly in a few cases. Cross-sections typically moved under twofold, but at worst by over 10⁵ (in Ge). By the later, fuller set of those repeats, about one in nine distances between the minima, and one in seven Huang–Rhys factors, moved by 10% or more. Searching 26 crossings in all coordinates changed their barriers by about 20% of their mean, and lowered 5 by over 0.1 eV. In a small cell, VASP's HSE06 repeated 172 sums of the two relaxation energies to 0.3% of their mean in the wider gaps, and to 0.5% in the narrower. In one more it ended in another electronic state, and was 55% higher. A barrier that rests on an extended curve is rough. Searching 47 defects again, with three times the random moves, found a state that was over 0.1 eV lower at 5 of their 154 stable charges (3%), all in oxides.", "definitions": "Q is the mass-weighted distance along the straight line from the higher charge's minimum (x = 0) to the lower's (x = 1). A charge's relaxation energy is its energy at the other's structure above its own minimum. Its phonon energy is from the cell's curvature along Q about that minimum, and its Huang–Rhys factor counts the phonons in its relaxation. A barrier on the curves is the least classical energy at which the two states meet, with the carrier at its band's edge. Tunnelling or a crossing off the line can make a real activation energy far lower, and a repulsive centre's field adds to it. Marcus's is (released − λ)²/4λ, for the mean relaxation energy λ, where the two are within twofold. A capture is inverted if it releases more than the final charge's relaxation energy. Light's energies are vertical ones, between the level and that band's edge. They're given where they lie in the gap and both charges keep the carrier on the defect, and don't show that it glows. A width is at half height, for a Gaussian. It takes one vibration along the line for all those in the cell, and so is narrower than they would give wherever soft and stiff ones both take part. A cross-section is for direct capture by many phonons alone, into one final structure, and is the coefficient over √(3kT/m), with the density-of-states mass. It leaves out capture through excited or hydrogen-like states, other vibrations, Auger capture and light, so a real one can be far larger. The carrier is taken to be in its band, though many oxides trap holes by themselves. A host's atom between the sites, with an empty site beside it, has sometimes just swung aside by about 1 Å, with its bonds whole. A small v is a vacancy.", "notes_with_values_in_HSE06_unless_they_name_another_method": ["Some of these results are doubtful; see the notes after them."], "band_gap_eV": {"HSE06": 5.77, "DD-r²SCAN": 6.95, "HISS": 6.62, "r²SCAN": 4.99}, "level_above_valence_band_eV": {"HSE06": 0.28, "DD-r²SCAN": 0.93, "HISS": 0.79, "r²SCAN": -0.22}, "distance_between_the_minima_u½Å": {"HSE06": 1.94, "DD-r²SCAN": 1.89, "HISS": 1.9, "r²SCAN": 1.9}, "longest_move_of_an_atom_Å": {"HSE06": 0.28, "DD-r²SCAN": 0.27, "HISS": 0.28, "r²SCAN": 0.27}, "part_of_each_relaxation_energy_from_ions_beyond_the_cell_eV": 0.21, "states": [{"charge": 3, "net_spin_μB": 1, "structure_in_HSE06": "One Si lies between the sites, with 4 N at 1.64 to 1.80 Å and 2 Si at 2.44 to 2.46 Å. One Si lies between the sites, with 3 N at 1.74 to 1.93 Å and 1 Si at 2.46 Å. A 4-fold site of Si is empty, 1.05 Å from the Si and 1.69 Å from the Si. Those two atoms are 2.46 Å apart.", "relaxation_is_a_rough_one_from_an_extended_curve_in": "r²SCAN", "relaxation_energy_eV": {"HSE06": 1.1, "DD-r²SCAN": 1.18, "HISS": 1.24, "r²SCAN": 1.04}, "phonon_energy_meV": {"HSE06": 52, "DD-r²SCAN": 55, "HISS": 56, "r²SCAN": 51}, "Huang_Rhys_factor": {"HSE06": 19.0, "DD-r²SCAN": 19.0, "HISS": 20.0, "r²SCAN": 18.0}}, {"charge": 2, "net_spin_μB": 0, "structure_in_HSE06": "One Si lies between the sites, with 3 N at 1.78 to 2.18 Å. Of the host's other atoms, these have drawn together: Si–Si from 3.00 to 2.48 Å and Si–N from 3.11 to 1.87 Å. Of the host's other atoms, these have drawn apart: Si–N from 1.73 to 2.75 Å.", "relaxation_energy_eV": {"HSE06": 1.25, "DD-r²SCAN": 1.29, "HISS": 1.33, "r²SCAN": 1.19}, "phonon_energy_meV": {"HSE06": 44, "DD-r²SCAN": 46, "HISS": 47, "r²SCAN": 44}, "Huang_Rhys_factor": {"HSE06": 25.0, "DD-r²SCAN": 25.0, "HISS": 26.0, "r²SCAN": 24.0}}], "electron_capture": {"reaction": "Si_i(+3) + e⁻ → Si_i(+2)", "centre": "attractive", "energy_released_eV": {"HSE06": 5.48, "DD-r²SCAN": 6.02, "HISS": 5.84, "r²SCAN": 5.21}, "barrier_on_the_curves_eV": {"HSE06": "over 2.5", "DD-r²SCAN": "over 2.5", "HISS": "over 2.5", "r²SCAN": "over 2.5"}, "Marcus's_barrier_eV": {"HSE06": "over 2.5", "DD-r²SCAN": "over 2.5", "HISS": "over 2.5", "r²SCAN": "over 2.5"}, "emitted_light_eV": {"HSE06": 4.23, "DD-r²SCAN": 4.74, "HISS": 4.51, "r²SCAN": 4.02}, "its_width_at_0_K_eV": {"HSE06": 0.67, "DD-r²SCAN": 0.69, "HISS": 0.7, "r²SCAN": 0.66}, "doubts_on_the_cross_section": "In HSE06 the capture releases over three times its relaxation energy, where one vibration gives far too little, and other routes usually take over. An attractive centre often captures much faster through its hydrogen-like states.", "direct_multiphonon_cross_section_at_300_K_cm²": {"HSE06": "under 1e-24", "DD-r²SCAN": "under 1e-24", "HISS": "under 1e-24", "r²SCAN": "under 1e-24"}, "in_HSE06": {"coupling_eV_per_u½Å": 0.053, "coupling_taken_at": "Si_i(+2)", "Sommerfeld_factor_at_300_K": 43.0}}, "hole_capture": {"reaction": "Si_i(+2) + h⁺ → Si_i(+3)", "centre": "repulsive", "energy_released_eV": {"HSE06": 0.28, "DD-r²SCAN": 0.93, "HISS": 0.79, "r²SCAN": -0.22}, "barrier_on_the_curves_eV": {"DD-r²SCAN": 0.02, "HISS": 0.05}, "Marcus's_barrier_eV": {"HSE06": 0.17, "DD-r²SCAN": 0.02, "HISS": 0.05, "r²SCAN": 0.4}, "absorbed_light_that_frees_the_carrier_eV": {"HSE06": 1.54, "DD-r²SCAN": 2.21, "HISS": 2.11, "r²SCAN": 0.97}, "doubts_on_the_cross_section": "A point charge overstates the repulsion of so heavy or weakly screened a carrier.", "direct_multiphonon_cross_section_at_300_K_cm²": {"HSE06": "under 1e-24", "DD-r²SCAN": 1.3e-23, "HISS": 4.3e-24, "r²SCAN": "under 1e-24"}, "in_HSE06": {"coupling_eV_per_u½Å": 0.0037, "coupling_taken_at": "Si_i(+3)", "Sommerfeld_factor_at_300_K": 2.1e-07}}, "agreement_between_methods": {"the_level_lies": {"in the gap's lower half": "HSE06, DD-r²SCAN and HISS", "outside the gap": "r²SCAN"}, "the_lower_barrier_on_the_curves_is": {"the hole's": "HSE06, DD-r²SCAN, HISS and r²SCAN"}, "the_electron's_capture_is": {"inverted": "HSE06, DD-r²SCAN, HISS and r²SCAN"}, "the_hole's_capture_is": {"not inverted": "HSE06, DD-r²SCAN, HISS and r²SCAN"}, "range_of_λ_among_the_hybrids_as_percent_of_its_mean": 9}, "atoms_in_HSE06": {"orbital_that_takes_the_carrier": "By Löwdin's projections at x = 0.5 and one k-point, which can make like atoms differ, it has 58% on Si2 (mostly s), 12% on N4 (mostly p) and 10% on N6 (mostly p), and 1% on the half of the atoms that is furthest from the defect.", "bonds_and_near_distances_that_change_most_Å_from_+3_to_+2": ["N3–Si2 1.926 → 2.182", "N2–Si2 1.925 → 2.181", "Si1–Si2 2.456 → 2.629", "Si1–N5 1.804 → 1.866", "N3–Si4 1.887 → 1.834", "Si3–N2 1.886 → 1.833"], "columns": "atom | place at x = 0, in Å from the defect's middle | move to x = 1, in Å | moments at x = 0 and 1, in μB | Bader charges likewise", "nearest_atoms": ["Si1 | 1.12 0.04 0.00 | -0.09 -0.01 0.00 | 0.01 0.00 | 3.15 3.15", "Si2 | -1.31 0.38 0.00 | -0.27 -0.06 0.00 | 0.50 0.00 | 2.23 1.53", "N1 | 1.73 -1.49 0.00 | -0.02 0.00 0.00 | 0.00 0.00 | -2.38 -2.39", "N2 | 0.07 0.58 -1.32 | 0.03 0.01 -0.04 | 0.02 0.00 | -2.40 -2.37", "N3 | 0.08 0.58 1.33 | 0.03 0.01 0.04 | 0.02 0.00 | -2.40 -2.37", "N4 | -1.34 -1.36 0.00 | 0.05 -0.08 0.00 | 0.13 0.00 | -2.33 -2.40", "N5 | 2.73 0.86 0.00 | -0.02 0.00 0.00 | 0.00 0.00 | -2.40 -2.40", "N6 | -0.92 2.65 0.00 | 0.09 0.18 0.00 | 0.11 0.00 | -2.33 -2.38", "Si3 | 0.17 -0.45 -2.90 | 0.00 0.02 0.02 | 0.00 0.00 | 3.17 3.18", "Si4 | 0.17 -0.45 2.91 | 0.00 0.02 -0.02 | 0.00 0.00 | 3.17 3.18", "N7 | -4.63 0.92 0.00 | -0.06 0.00 0.00 | 0.03 0.00 | -2.38 -2.39"]}, "curves_in_HSE06": {"columns": "x | Q in u½Å | the cell's energy in eV above its own minimum, of Si_i(+3) | of Si_i(+2). Brackets mark a point that the curve leaves out, as one charge's electrons are changing their state there or before it, and a dash one that wasn't obtained.", "points": ["-1.23 | -2.39 | 2.624 | 6.205", "-0.94 | -1.83 | 1.427 | 4.551", "-0.65 | -1.26 | 0.630 | 3.167", "-0.36 | -0.70 | 0.176 | 2.053", "0.00 | 0.00 | 0.000 | 1.047", "0.25 | 0.48 | 0.072 | 0.564", "0.50 | 0.97 | 0.263 | 0.240", "0.75 | 1.45 | 0.546 | 0.057", "1.00 | 1.94 | 0.894 | 0.000", "1.39 | 2.69 | (1.403) | 0.122", "1.87 | 3.62 | – | 0.569", "2.40 | 4.65 | – | 1.372", "2.99 | 5.79 | – | 2.593"]}, "host_crystal": {"primitive_cell_Å": ["0.0000 0.0000 -2.9061", "3.8027 -6.5865 0.0000", "-7.6055 0.0000 0.0000"], "supercell_matrix": [[0, 2, 1], [0, 1, -1], [-4, -1, 0]], "nearest_image_Å": 13.2, "means_over_directions_in_r²SCAN": {"optical_permittivity": 4.02, "static_permittivity": 7.75, "mean_longitudinal_optical_phonon_meV": 130}, "masses_of_one_band_and_valley_in_HSE06": {"electron": {"density_of_states": 0.71, "harmonic_mean": 0.47}, "hole": {"density_of_states": 1.0, "harmonic_mean": 0.96}}}, "notes_on_the_results": {"notes_with_values_in_HSE06_unless_they_name_another_method": ["This Si_i(+2) lies 0.12 eV above the lowest that was found at that charge, and so is metastable. The level between the two charges' lowest states is at 0.16 eV from the valence band's edge.", "In r²SCAN the level lies outside the gap, so one of the two charges would give up its carrier to a band."]}, "run_times": ["HSE06 relaxation and search for lower electronic states in our DFT code, 4 runs (169 atoms): 15 to 25 s each on one H200.", "HSE06 in our DFT code: both charges' relaxations, the points of both curves, and the searches for lower electronic states (169 atoms): 106 s on one H200.", "HSE06 relaxation of the perfect supercell, and band edges in the primitive cell, in our DFT code (168 atoms): 27 s on one H200.", "HSE06 electron–phonon couplings with the band edges in our DFT code (169 atoms): 96 s on one H100.", "DD-r²SCAN in our DFT code: both charges' relaxations, the points of both curves, and the searches for lower electronic states (169 atoms): 131 s on one H200.", "DD-r²SCAN relaxation of the perfect supercell, and band edges in the primitive cell, in our DFT code (168 atoms): 17 s on one H200.", "HISS in our DFT code: both charges' relaxations, the points of both curves, and the searches for lower electronic states (169 atoms): 187 s on one H200.", "HISS relaxation of the perfect supercell, and band edges in the primitive cell, in our DFT code (168 atoms): 37 s on one H200.", "r²SCAN in our DFT code: both charges' relaxations, the points of both curves, and the searches for lower electronic states (169 atoms): 484 s on 32 vCPUs (AMD EPYC).", "r²SCAN relaxation of the perfect supercell, and band edges in the primitive cell, in our DFT code (168 atoms): 12 s on 32 vCPUs (AMD EPYC)."]}